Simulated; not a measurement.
{"formula": "Ti6PtGa", "space_group": "Pm-3", "property": "magnetic moments under pressure", "method": {"name": "r²SCAN, from cells of slightly less and more volume with the shape and atoms relaxed, at 0 K", "program": "dft", "known_error": "In our tests of r²SCAN on three strongly magnetic metals, the net moment's fall with pressure was within 12% of the measured one in two of them, but three times too small in YFe₂, and in 29 crystals whose d ln m/d ln V was 1 or more, another meta-GGA found no magnetic order in half, and typically differed by a factor of two in the rest."}, "notes": ["The values leave out spin–orbit coupling."], "caution": "Some of these results are doubtful; see the notes after them.", "values": {"log_moment_slope_with_log_volume": null, "hydrostatic_bulk_modulus_GPa": 143}, "structure": {"cell": {"a": 5.04}, "sites": [["Ti", "6f", 0.2451, 0, 0.5], ["Pt", "1a", 0, 0, 0], ["Ga", "1b", 0.5, 0.5, 0.5]], "relaxed_in": "r²SCAN", "starting_structure": "a calculated one from the Open Quantum Materials Database"}, "ground_state": {"method": "r²SCAN", "program": "dft", "energy_above_hull_meV_per_atom": 10, "magnetic_order": "ferromagnetic", "kind_of_order_is_decided_in_this_method": false}, "notes_on_the_results": {"notes": ["With 2% less and more volume (steps of 0.02 in ln V), and the shape and atoms relaxed, in the same magnetic order, the pressure changes by +2.98 and −2.75 GPa, which is a bulk modulus of 143 GPa.", "The integral of the spin density's size, which is 0.10 μB per atom, changes by +5.39% when squeezed and by −11.45% when stretched. Those make no single slope, as where the spin state changes. The squeezed side alone gives a d ln m/d ln V of −2.69 and the stretched side −5.73, and neither counts as a result.", "Its elastic constants didn't settle whether the structure is mechanically stable, and these results are for it with its symmetry kept.", "The remaining notes are on the crystal's structure and ground state.", "The magnetic order is undecided, since the lowest states are too close to rank with confidence. DFT often gives a metal weak moments that the real one lacks, so this one's may not be real."]}, "run_times": {"this_property": ["r²SCAN relaxation in a fixed cell, 3 runs (8 atoms, 686 k-points, spin-polarised, 3 steps): 15 to 16 s each on 16 vCPUs, summing to 46 s."]}}